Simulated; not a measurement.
{"series": "elimination from an adsorbed fragment, as the site changes (reaction: SiH₂Cl* + H* → SiH₂* + HCl(g); crystal: Si; face: (001)-2×1; cover of the other sites: H)", "what_changes": "the site", "about": "These values are gathered from the members' own records, and the series may have further members that aren't given here. A pair of members is compared in the methods that have both. The methods disagree on it if two put it in opposite orders, each by more than any stated margin, and it's otherwise too close to tell if one is within that margin. Signs are counted likewise. A percentage is null where the mean size is within the margin. Agreement between methods doesn't show that they're right.", "quantities": [{"quantity": "the barrier from the lowest earlier minimum on the surface to the saddle, in eV", "methods_and_checks": ["Plane-wave PAW DFT on slabs in the DFT code, with no zero-point terms. A learned potential proposed the structures, r²SCAN+rVV10 converged them, and any other method is a single point on those. This sort of step hasn't been checked against measurements. Where 17 of our saddles' energies from the gas were set against experiments, mostly for small molecules on silicon and metals, r²SCAN+rVV10 was off by 0.38 eV on average (70% of their mean size), and too low in 16. On the same structures the error was 0.30 eV (55%) in rev-vdW-DF2, 0.28 eV (51%) in RPBE. RPBE has no dispersion term, so can put a state that dispersion binds, as it does a large adsorbed molecule, far too high. The methods' agreement is therefore also counted without it. A value “on a cluster” is a hybrid's on the slab, corrected to the named method on a cluster that is cut from it, and so isn't independent of that hybrid's."], "members": [{"member": "at neighbouring atoms of two dimers in one row (Si–SiH₂Cl and Si–H)", "r²SCAN+rVV10": 2.87, "CCSD(T) on a cluster": 3.24, "HSE06-D3(BJ)": 2.92, "rev-vdW-DF2": 2.66, "RPBE": 2.76, "ωB97M-V": 3.2}, {"member": "at the two atoms of one dimer (Si–SiH₂Cl and Si–H)", "r²SCAN+rVV10": 2.59, "CCSD(T) on a cluster": 3.0, "HSE06-D3(BJ)": 2.63, "rev-vdW-DF2": 2.46, "RPBE": 2.46, "ωB97M-V": 2.97}], "agreement": {"margin": 0.03, "all methods but CCSD(T) on a cluster and RPBE": {"on_each_member's_sign": {"agree": 2, "disagree": 0}, "on_each_pair's_order": {"agree": 1, "disagree": 0}}, "all methods": {"on_each_member's_sign": {"agree": 2, "disagree": 0}, "on_each_pair's_order": {"agree": 1, "disagree": 0}}, "HSE06-D3(BJ) against r²SCAN+rVV10": {"on_each_member's_sign": {"agree": 2, "disagree": 0}, "on_each_pair's_order": {"agree": 1, "disagree": 0}, "mean_difference": 0.045, "mean_absolute_difference_as_percent_of_the_mean_size": 1.6, "mean_absolute_difference_in_changes_between_members_as_percent_of_their_mean_size": 3.6}, "rev-vdW-DF2 against r²SCAN+rVV10": {"on_each_member's_sign": {"agree": 2, "disagree": 0}, "on_each_pair's_order": {"agree": 1, "disagree": 0}, "mean_difference": -0.17, "mean_absolute_difference_as_percent_of_the_mean_size": 6.2, "mean_absolute_difference_in_changes_between_members_as_percent_of_their_mean_size": 28.6}, "ωB97M-V against r²SCAN+rVV10": {"on_each_member's_sign": {"agree": 2, "disagree": 0}, "on_each_pair's_order": {"agree": 1, "disagree": 0}, "mean_difference": 0.355, "mean_absolute_difference_as_percent_of_the_mean_size": 13.0, "mean_absolute_difference_in_changes_between_members_as_percent_of_their_mean_size": 17.9}, "CCSD(T) on a cluster against r²SCAN+rVV10": {"on_each_member's_sign": {"agree": 2, "disagree": 0}, "on_each_pair's_order": {"agree": 1, "disagree": 0}, "mean_difference": 0.39, "mean_absolute_difference_as_percent_of_the_mean_size": 14.3, "mean_absolute_difference_in_changes_between_members_as_percent_of_their_mean_size": 14.3}, "RPBE against r²SCAN+rVV10": {"on_each_member's_sign": {"agree": 2, "disagree": 0}, "on_each_pair's_order": {"agree": 1, "disagree": 0}, "mean_difference": -0.12, "mean_absolute_difference_as_percent_of_the_mean_size": 4.4, "mean_absolute_difference_in_changes_between_members_as_percent_of_their_mean_size": 7.1}}}, {"quantity": "the largest rise on the whole way from the reactants to the products, any desorption included, in eV", "methods_and_checks": ["Plane-wave PAW DFT on slabs in the DFT code, with no zero-point terms. A learned potential proposed the structures, r²SCAN+rVV10 converged them, and any other method is a single point on those. This sort of step hasn't been checked against measurements. Where 17 of our saddles' energies from the gas were set against experiments, mostly for small molecules on silicon and metals, r²SCAN+rVV10 was off by 0.38 eV on average (70% of their mean size), and too low in 16. On the same structures the error was 0.30 eV (55%) in rev-vdW-DF2, 0.28 eV (51%) in RPBE. RPBE has no dispersion term, so can put a state that dispersion binds, as it does a large adsorbed molecule, far too high. The methods' agreement is therefore also counted without it. A value “on a cluster” is a hybrid's on the slab, corrected to the named method on a cluster that is cut from it, and so isn't independent of that hybrid's."], "members": [{"member": "at neighbouring atoms of two dimers in one row (Si–SiH₂Cl and Si–H)", "r²SCAN+rVV10": 2.87, "CCSD(T) on a cluster": 3.24, "HSE06-D3(BJ)": 2.92, "rev-vdW-DF2": 2.66, "RPBE": 2.76, "ωB97M-V": 3.2}, {"member": "at the two atoms of one dimer (Si–SiH₂Cl and Si–H)", "r²SCAN+rVV10": 2.59, "CCSD(T) on a cluster": 3.0, "HSE06-D3(BJ)": 2.63, "rev-vdW-DF2": 2.46, "RPBE": 2.46, "ωB97M-V": 2.97}], "agreement": {"margin": 0.03, "all methods but CCSD(T) on a cluster and RPBE": {"on_each_member's_sign": {"agree": 2, "disagree": 0}, "on_each_pair's_order": {"agree": 1, "disagree": 0}}, "all methods": {"on_each_member's_sign": {"agree": 2, "disagree": 0}, "on_each_pair's_order": {"agree": 1, "disagree": 0}}, "HSE06-D3(BJ) against r²SCAN+rVV10": {"on_each_member's_sign": {"agree": 2, "disagree": 0}, "on_each_pair's_order": {"agree": 1, "disagree": 0}, "mean_difference": 0.045, "mean_absolute_difference_as_percent_of_the_mean_size": 1.6, "mean_absolute_difference_in_changes_between_members_as_percent_of_their_mean_size": 3.6}, "rev-vdW-DF2 against r²SCAN+rVV10": {"on_each_member's_sign": {"agree": 2, "disagree": 0}, "on_each_pair's_order": {"agree": 1, "disagree": 0}, "mean_difference": -0.17, "mean_absolute_difference_as_percent_of_the_mean_size": 6.2, "mean_absolute_difference_in_changes_between_members_as_percent_of_their_mean_size": 28.6}, "ωB97M-V against r²SCAN+rVV10": {"on_each_member's_sign": {"agree": 2, "disagree": 0}, "on_each_pair's_order": {"agree": 1, "disagree": 0}, "mean_difference": 0.355, "mean_absolute_difference_as_percent_of_the_mean_size": 13.0, "mean_absolute_difference_in_changes_between_members_as_percent_of_their_mean_size": 17.9}, "CCSD(T) on a cluster against r²SCAN+rVV10": {"on_each_member's_sign": {"agree": 2, "disagree": 0}, "on_each_pair's_order": {"agree": 1, "disagree": 0}, "mean_difference": 0.39, "mean_absolute_difference_as_percent_of_the_mean_size": 14.3, "mean_absolute_difference_in_changes_between_members_as_percent_of_their_mean_size": 14.3}, "RPBE against r²SCAN+rVV10": {"on_each_member's_sign": {"agree": 2, "disagree": 0}, "on_each_pair's_order": {"agree": 1, "disagree": 0}, "mean_difference": -0.12, "mean_absolute_difference_as_percent_of_the_mean_size": 4.4, "mean_absolute_difference_in_changes_between_members_as_percent_of_their_mean_size": 7.1}}}, {"quantity": "the reaction energy, in eV", "methods_and_checks": ["Plane-wave PAW DFT on slabs in the DFT code, with no zero-point terms. A learned potential proposed the structures, r²SCAN+rVV10 converged them, and any other method is a single point on those. This sort of step hasn't been checked against measurements. Where 17 of our saddles' energies from the gas were set against experiments, mostly for small molecules on silicon and metals, r²SCAN+rVV10 was off by 0.38 eV on average (70% of their mean size), and too low in 16. On the same structures the error was 0.30 eV (55%) in rev-vdW-DF2, 0.28 eV (51%) in RPBE. RPBE has no dispersion term, so can put a state that dispersion binds, as it does a large adsorbed molecule, far too high. The methods' agreement is therefore also counted without it. A value “on a cluster” is a hybrid's on the slab, corrected to the named method on a cluster that is cut from it, and so isn't independent of that hybrid's."], "members": [{"member": "at neighbouring atoms of two dimers in one row (Si–SiH₂Cl and Si–H)", "r²SCAN+rVV10": 2.05, "CCSD(T) on a cluster": 2.12, "HSE06-D3(BJ)": 2.04, "rev-vdW-DF2": 1.91, "RPBE": 1.69, "ωB97M-V": 2.17}, {"member": "at the two atoms of one dimer (Si–SiH₂Cl and Si–H)", "r²SCAN+rVV10": 2.15, "CCSD(T) on a cluster": 2.24, "HSE06-D3(BJ)": 2.18, "rev-vdW-DF2": 2.07, "RPBE": 1.83, "ωB97M-V": 2.3}], "agreement": {"margin": 0.03, "all methods but CCSD(T) on a cluster and RPBE": {"on_each_member's_sign": {"agree": 2, "disagree": 0}, "on_each_pair's_order": {"agree": 1, "disagree": 0}}, "all methods": {"on_each_member's_sign": {"agree": 2, "disagree": 0}, "on_each_pair's_order": {"agree": 1, "disagree": 0}}, "HSE06-D3(BJ) against r²SCAN+rVV10": {"on_each_member's_sign": {"agree": 2, "disagree": 0}, "on_each_pair's_order": {"agree": 1, "disagree": 0}, "mean_difference": 0.01, "mean_absolute_difference_as_percent_of_the_mean_size": 1.0, "mean_absolute_difference_in_changes_between_members_as_percent_of_their_mean_size": 40.0}, "rev-vdW-DF2 against r²SCAN+rVV10": {"on_each_member's_sign": {"agree": 2, "disagree": 0}, "on_each_pair's_order": {"agree": 1, "disagree": 0}, "mean_difference": -0.11, "mean_absolute_difference_as_percent_of_the_mean_size": 5.2, "mean_absolute_difference_in_changes_between_members_as_percent_of_their_mean_size": 60.0}, "ωB97M-V against r²SCAN+rVV10": {"on_each_member's_sign": {"agree": 2, "disagree": 0}, "on_each_pair's_order": {"agree": 1, "disagree": 0}, "mean_difference": 0.135, "mean_absolute_difference_as_percent_of_the_mean_size": 6.4, "mean_absolute_difference_in_changes_between_members_as_percent_of_their_mean_size": 30.0}, "CCSD(T) on a cluster against r²SCAN+rVV10": {"on_each_member's_sign": {"agree": 2, "disagree": 0}, "on_each_pair's_order": {"agree": 1, "disagree": 0}, "mean_difference": 0.08, "mean_absolute_difference_as_percent_of_the_mean_size": 3.8, "mean_absolute_difference_in_changes_between_members_as_percent_of_their_mean_size": 20.0}, "RPBE against r²SCAN+rVV10": {"on_each_member's_sign": {"agree": 2, "disagree": 0}, "on_each_pair's_order": {"agree": 1, "disagree": 0}, "mean_difference": -0.34, "mean_absolute_difference_as_percent_of_the_mean_size": 16.2, "mean_absolute_difference_in_changes_between_members_as_percent_of_their_mean_size": 40.0}}}]}